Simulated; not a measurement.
{"formula": "Ag2ZnGeTe4", "space_group": "I-4", "property": "band gap", "method": {"name": "HSE06, without phonons or spin–orbit coupling, but for the values that name the coupling", "program": "dft", "known_error": "In our tests on 80 compounds of Cu or Ag, HSE06 missed the measured gap by 0.35 eV on average, and was usually too narrow."}, "notes": ["The change that spin–orbit coupling makes to the gap is from HSE06 made self-consistent with it.", "The remaining notes are on the crystal's structure and ground state.", "The ground state's two gaps alone don't show whether spin–orbit coupling has inverted the bands."], "structure": {"cell": {"a": 6.32, "c": 12.007}, "sites": [["Ag", "2a", 0, 0, 0], ["Ag", "2c", 0, 0.5, 0.25], ["Zn", "2b", 0, 0, 0.5], ["Ge", "2d", 0, 0.5, 0.75], ["Te", "8g", 0.2305, 0.2535, 0.6242]], "relaxed_in": "r²SCAN+rVV10", "starting_structure": "a calculated one, made by putting other elements into a structure from the Materials Project or the Crystallography Open Database and relaxing it with the learned potential PET-OMat"}, "values": {"band_gap_eV": 0.9, "gap_type": "direct", "valence_top_at": "Γ", "conduction_bottom_at": "Γ", "least_direct_gap_eV": 0.9, "band_gap_with_spin_orbit_eV": 0.68, "least_direct_gap_with_spin_orbit_eV": 0.68}, "ground_state": {"method": "r²SCAN+rVV10", "program": "dft", "energy_above_hull_meV_per_atom": 0, "band_gap_eV": 0.43, "band_gap_with_spin_orbit_eV": 0.25, "magnetic_order": "none"}, "run_times": {"this_property": ["HSE06 single point with band energies (8 atoms, 75 k-points, bands at 1 k-point): 42 s on 16 vCPUs (AMD EPYC).", "HSE06 single point, 5 runs (8 atoms): from 33 s (32 k-points) to 86 s (75 k-points) on 16 vCPUs, summing to 4.3 min.", "HSE06+SOC single point (8 atoms, 4×4×4 k-mesh): 5.8 min on 16 vCPUs (AMD EPYC).", "HSE06+SOC single point with band energies (8 atoms, 4×4×4 k-mesh, bands at 3 k-points): 3.0 min on 32 vCPUs (AMD EPYC).", "Together these used 4.5 vCPU-hours."]}}